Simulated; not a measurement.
{"formula": "Rb2TlPuCl6", "space_group": "P2_1/c", "property": "band gap", "method": {"name": "HSE06, without phonons or spin–orbit coupling", "program": "dft", "known_error": "We have no test on such magnets, and in our tests on four magnetic dioxides of actinides HSE06 missed the measured gap by 0.3 eV on average."}, "notes": ["The least direct gap is taken within one spin.", "Spin–orbit coupling, which is left out, splits a partly filled f shell, and may change this gap markedly.", "Coordinates of k are in the reciprocal axes of the conventional cell.", "The remaining notes are on the crystal's structure and ground state.", "A partly filled 5f shell has several states in r²SCAN, and a calculation can end in one that is up to 0.1 eV per atom above the lowest, with another gap and another ranking of the magnetic orders.", "r²SCAN puts the filled 5f levels of plutonium too high and the empty ones too low, so the real gap may be much wider than r²SCAN's, as it was by 1.5 to 2 eV in our tests of three dioxides.", "r²SCAN+rVV10 can choose the wrong magnetic order, or give one to a crystal that really has none."], "caution": "The crystal's structure or ground state is in some doubt; see the notes after the results.", "structure": {"cell": {"a": 7.454, "b": 8.258, "c": 12.727, "beta": 122.38}, "sites": [["Rb", "4e", 0.2083, 0.0861, 0.7463], ["Tl", "2a", 0, 0, 0], ["Pu", "2d", 0.5, 0, 0.5], ["Cl", "4e", 0.1506, 0.1697, 0.4498], ["Cl", "4e", 0.2701, 0.7176, 0.4306], ["Cl", "4e", 0.3969, 0.0533, 0.2644]], "relaxed_in": "r²SCAN+rVV10", "starting_structure": "a calculated one from the Alexandria database"}, "values": {"band_gap_eV": 3.55, "gap_type": "indirect", "valence_top_at": "zone-boundary point k = (0, 0.5, 0.5)", "conduction_bottom_at": "Γ", "least_direct_gap_eV": 3.62, "least_direct_gap_at": "zone-boundary point k = (0, 0.5, 0.5)", "band_gap_with_spin_orbit_eV": null}, "ground_state": {"method": "r²SCAN+rVV10", "program": "dft", "energy_above_hull_meV_per_atom": 46, "band_gap_eV": 1.13, "band_gap_with_spin_orbit_eV": 0.89, "magnetic_order": "ferromagnetic", "kind_of_order_is_decided_in_this_method": false}, "notes_on_the_results": {"notes": ["Both edges belong to the majority spin.", "HSE06 with spin–orbit coupling isn't set up here for magnets. The change that the coupling makes in r²SCAN+rVV10 would leave a gap of 3.31 eV, but what it does to this partly filled shell there needn't hold in HSE06.", "The remaining notes are on the crystal's structure and ground state.", "The ground state's moments on plutonium are the spins alone, without the orbital moments that spin–orbit coupling brings. The real moments on plutonium, and their order, may be quite different, or they may vanish.", "The magnetic order is undecided, since the lowest states are too close to rank with confidence. The spins lie 7.4 Å or more apart and hardly couple, so they would be paramagnetic at all but the lowest temperatures."]}, "run_times": {"this_property": ["HSE06 single point with band energies, 2 runs (20 atoms, 12 k-points, bands at 7 k-points, spin-polarised): 6.8 to 9.2 min each on 32 vCPUs.", "PBEsol+U single point, 2 runs (20 atoms, 4 k-points, spin-polarised): 10 to 47 s each on 4 vCPUs.", "PBEsol+U search for the lowest filling of the orbitals (20 atoms, 4 k-points, spin-polarised, light settings): 1.9 min on 4 vCPUs (Intel Xeon).", "Together these used 8.7 vCPU-hours."]}}